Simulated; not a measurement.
{"formula": "Co2RhS4", "space_group": "Imma", "property": "refractive index and optical absorption", "method": {"name": "r²SCAN by independent particles, moved to HSE06's gap, without excitons, local fields, phonons or spin–orbit coupling", "program": "dft", "known_error": "We have no test on magnets, and in our tests on 54 other crystals with direct gaps over 1.2 eV, it missed the refractive index measured below the gap by 3% on average."}, "notes": ["HSE06 can open a false gap in a magnetic chalcogenide, pnictide or intermetallic compound of V, Cr, Fe, Co or Ni that is really a metal, or make a real gap far too wide: in one of our tests three times the measured one.", "The onsets share the error of HSE06's gap. In our tests on 44 magnetic insulators of 3d metals, HSE06 missed the measured gap, mostly an edge of absorption, by 0.7 eV on average, and was usually too wide.", "Coordinates of k are in the reciprocal axes of the conventional cell.", "The remaining notes are on the crystal's structure and ground state.", "r²SCAN's large moments can open a gap in a chalcogenide or pnictide of Fe, Co or Ni that is really a metal, as FeSe is, though a real gap may also be over twice as wide.", "r²SCAN can choose the wrong magnetic order, or give one to a crystal that really has none."], "caution": "Some of these results are doubtful; see the notes after them.", "values": {"refractive_index_at_long_wavelengths": 3.98, "electronic_permittivity": 15.8, "refractive_index_at_589_nm": 3.49, "refractive_index_at_589_nm_by_polarisation": {"along a": 3.04, "along b": 3.97, "along c": 3.4}, "birefringence_at_long_wavelengths": 0.155, "birefringence_at_589_nm": 0.929, "abbe_number": null, "onset_of_direct_absorption_at_1_per_μm_eV": 1.51, "onset_above_band_gap_eV": 0.03, "onset_of_direct_absorption_at_10_per_μm_eV": 1.61, "direct_absorption_at_589_nm_per_μm": 75, "efficiency_of_an_ideal_solar_cell_0.5_μm_thick_by_direct_absorption_percent": 31.0}, "structure": {"cell": {"a": 6.781, "b": 6.86, "c": 9.65}, "sites": [["Co", "4c", 0.25, 0.25, 0.25], ["Co", "4e", 0, 0.25, 0.6252], ["Rh", "4a", 0, 0, 0], ["S", "8h", 0, 0.027, 0.2439], ["S", "8i", 0.2357, 0.25, 0.0153]], "relaxed_in": "r²SCAN", "starting_structure": "a calculated one from the Materials Project"}, "ground_state": {"method": "r²SCAN", "program": "dft", "energy_above_hull_meV_per_atom": 6, "magnetic_order": "antiferromagnetic"}, "notes_on_the_results": {"notes": ["Every transition is moved up by 1.00 eV, which makes the least direct gap 1.51 eV, as in HSE06. The band gap in HSE06 is 1.48 eV, and without phonons nothing is absorbed between the two.", "The transition across r²SCAN's least direct gap, at a point near k = (0.5, 0.5, 0.25), is weak: its Kane energy 2|p|²/m is 0.20 eV, as a mean over polarisations (0.56 along a, 0.05 along b and 0.00 along c). No transition at that point up to 3.0 eV higher has a mean Kane energy of 1 eV.", "The polarisations' onsets lie close together: their spread, from where one reaches 1 per μm to where all do, is 0.03 eV.", "Up to 9 eV, the mean ε₂, smoothed by 0.1 eV, has peaks of 32 at 1.9 eV and 14 at 4.1 eV.", "Light of 589 nm lies above the direct gap, so the index there is the real part of a complex one, which we haven't tested and which can change fast with the wavelength. The mean index doesn't rise from 656 nm to 486, where it is 5.77 and 2.76, so it has no Abbe number.", "Sunlight (AM1.5G) offers 29.7 mA/cm² above the band gap of 1.48 eV, of which a film 500 nm thick on a mirror, with no reflection at its front, absorbs 28.5. With only the radiative loss of a perfect absorber with that gap, a film's efficiency would be 31.0%. That is as uncertain as the absorption near the edge.", "The shift exceeds the gap that it corrects, so the strength of the absorption near the edge is uncertain. Where that absorption is strong, the index is uncertain too, even at long wavelengths. In a magnet one shift for all transitions is crude, and those within an ion's own shell, which colour many such crystals, are missing."]}, "run_times": {"this_property": ["HSE06 single point with band energies (14 atoms, 3×3×3 k-mesh, bands at 7 k-points, spin-polarised): 46 s on 16 vCPUs (AMD EPYC).", "r²SCAN single point with independent-particle optics (14 atoms, 192 k-points, 96-point k-mesh for the optics, 152 bands, k·p interpolation between the k-points, spin-polarised): 66 s on 16 vCPUs (AMD EPYC).", "r²SCAN single point with independent-particle optics (14 atoms, 192 k-points, 1 k-point for the optics, 49 empty bands, spin-polarised): 53 s on 16 vCPUs (AMD EPYC).", "Together these used 44 vCPU-minutes."]}}